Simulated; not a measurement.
{"material": "Nb₃Pt on CdS(0001)", "family": "metallic compounds on III–V and II–VI semiconductors", "design": {"semiconductor": "CdS", "face": "(0001)", "contact": "Nb3Pt"}, "name": "Nb₃Pt on CdS(0001)", "semiconductor": "CdS", "semiconductor_face": "(0001)", "contact": "Nb3Pt", "contact_structure": "relaxed from COD 1538015", "contact_space_group": "Pm-3n", "spin": "none, so any magnetic order is left out", "terminating_element": null, "segregated_element": null, "method": "Periodic cells of alternating semiconductor and contact, each with two interfaces and its own orientation of the contact, which takes the strain. The learned potential PET-MAD chose each cell's endings and arrangement. Our DFT code then relaxed all but the semiconductor's middle in r²SCAN (PAW, 480 eV). A barrier joins r²SCAN's Fermi level to the bulk's HSE06 band edges through the electrostatic potential in that middle, with spin–orbit coupling in the valence edge. It is the named face's, and the interface energy is the mean of that face's and the opposite one's. The interface energy is against the bulk semiconductor and the strained contact, whose strain energy is the learned potential's, at the chemical potentials given, which are in the middle of any range that is left free, and against the pure element for any added atoms. That with no reservoir has each cell at the potentials that favour it least, of those that the two crystals allow. A relaxation has settled once its forces are under 0.12 eV/Å and the next step promises under 0.03 eV, or once they are under 0.35 eV/Å and two steps have gained under 0.03 eV.", "check_against_measurements": {"summary": "This method failed its comparison with measurements on such contacts. Against 47 published barriers of cleanly laid contacts on III–V crystals, nearly all pure metals and two on an antimony-covered face, it was 0.30 eV off (root mean square), and 0.19 eV too low on average. The difference between two contacts on one crystal was 0.22 eV off, which is worse than the 0.17 eV of predicting none, though the difference between two semiconductors under one metal did beat that. These compounds, the ordered alloys and interface energies are unchecked. So these values are this method's, and aren't known to be a real contact's.", "properties": {}}, "notes": ["with one cell, the barrier is that of the arrangement found, and another search could give a different one", "on this polar face the barrier is rough, as the potential's slope in the semiconductor's middle is followed in a straight line to the face", "every interface is clean and at 0 K; the search lets the outer 3 to 4 Å of each crystal mix, which for a reactive metal can take up most or all of the contact, as that may be only 11 Å thick", "the search is short and can miss the lowest arrangement, and the barriers have no image lowering or band bending", "the k-mesh is shifted to leave out the zone's centre, so states at a band's very edge aren't sampled; a negative barrier means that the Fermi level lies in the band, and its size is rough", "VASP supplied the band edges' small steps from the k-mesh to the true extrema, and the spin–orbit shift", "the search could add or remove outer atoms, so the element that meets the contact needn't be the one that usually ends this face", "the comparison with measurements above has no II–VI crystal; in a separate one, electron barriers on ZnS, ZnTe and CdTe were nearly 0.4 eV too low"], "caution": "Some of these results are doubtful; see the notes after them.", "electron_barrier_eV": 0.01, "hole_barrier_eV": 2.15, "hse06_band_gap_eV": 2.16, "interface_energy_J_per_m2": 0.13, "interface_energy_with_no_reservoir_J_per_m2": 1.06, "values_are": "means over the cells", "cells_without_a_result": 0, "barrier_standard_error_eV": 0.14, "barrier_standard_error_is": "from the 0.14 eV by which such a contact's cells usually scatter", "chemical_potentials_against_the_elements_eV": {"Cd": -0.81, "S": -0.81, "Nb": -0.3, "Pt": -0.91}, "cells": [{"contact_face": "(111)", "contact_strains_percent": [-1.2, -1.2], "area_angstrom2": 45.2, "formula": "Cd20Nb28Pt8S25", "electron_barrier_eV": 0.01, "hole_barrier_eV": 2.15, "interface_energy_J_per_m2": 0.13, "rough_electron_barrier_at_the_opposite_face_eV": 1.11, "k_mesh": [4, 4, 1], "largest_force_eV_per_angstrom": 0.048, "relaxation_settled": true, "thickest_mixed_layer_angstrom": 0.0, "contact_atoms": 36, "contact_atoms_over_3.6_angstrom_from_the_semiconductors": 21, "structure_from_the_learned_potential": {"lattice_angstrom": [[0.0, 7.223, 0.0], [-6.256, -3.612, 0.0], [2.201, 3.413, 38.259]], "species": ["Nb", "Nb", "Nb", "Pt", "Nb", "Nb", "Nb", "Pt", "Nb", "Nb", "Nb", "S", "S", "S", "Cd", "Cd", "S", "S", "S", "Cd", "Cd", "Cd", "S", "S", "S", "Cd", "Cd", "Cd", "S", "S", "S", "Cd", "Cd", "Cd", "S", "S", "S", "Cd", "Cd", "Cd", "S", "S", "S", "Cd", "Cd", "Cd", "S", "S", "S", "Cd", "Cd", "Cd", "S", "S", "S", "S", "Nb", "Nb", "Nb", "Nb", "Pt", "Nb", "Nb", "Nb", "Pt", "Nb", "Nb", "Nb", "Pt", "Nb", "Nb", "Nb", "Pt", "Nb", "Nb", "Nb", "Pt", "Nb", "Nb", "Nb", "Pt"], "cartesian_positions_angstrom": [[-2.674, -0.06, -16.315], [-5.854, -0.072, -16.27], [-4.279, 2.732, -16.247], [-0.162, 0.872, -15.445], [-3.746, -1.955, -14.822], [-0.698, 5.408, -14.802], [-2.144, 2.759, -14.761], [-4.172, 0.917, -14.281], [-6.151, -0.83, -13.285], [-1.874, -0.039, -13.167], [-4.953, 3.413, -13.104], [-3.769, -1.605, -12.387], [-0.464, 5.147, -12.365], [-0.323, 1.003, -11.642], [-2.387, 3.192, -11.517], [-4.251, 1.05, -11.193], [-2.073, 3.603, -9.007], [-4.185, 0.037, -8.905], [-6.231, 3.573, -8.802], [-2.049, 6.026, -8.091], [-0.025, 2.35, -8.078], [-4.155, 2.464, -8.009], [-6.256, -1.204, -5.5], [-2.085, 6.019, -5.5], [-4.17, 2.408, -5.5], [-4.17, 0.0, -4.666], [0.0, 0.0, -4.666], [-2.085, 3.612, -4.666], [-4.17, 0.0, -2.112], [0.0, 0.0, -2.112], [-2.085, 3.612, -2.112], [-6.256, -1.204, -1.277], [-2.085, 6.019, -1.277], [-4.17, 2.408, -1.277], [-6.256, -1.204, 1.277], [-2.085, 6.019, 1.277], [-4.17, 2.408, 1.277], [-4.17, 0.0, 2.112], [0.0, 0.0, 2.112], [-2.085, 3.612, 2.112], [-4.17, 0.0, 4.666], [0.0, 0.0, 4.666], [-2.085, 3.612, 4.666], [-6.256, -1.204, 5.5], [-2.085, 6.019, 5.5], [-4.17, 2.408, 5.5], [-4.224, 2.341, 8.046], [-2.019, -1.138, 8.066], [-0.017, 2.374, 8.1], [-2.122, 3.611, 8.651], [-4.153, -0.048, 8.841], [-6.197, 3.59, 9.063], [-3.305, 4.317, 10.876], [-4.55, -0.218, 11.48], [-0.314, 5.95, 11.775], [-1.598, 1.776, 11.8], [-5.517, -2.537, 11.907], [-2.603, -1.272, 12.718], [-0.345, 3.708, 12.855], [-3.384, 3.068, 12.96], [-4.15, 0.669, 13.932], [-6.289, 2.616, 14.278], [-1.412, 1.556, 14.326], [-4.713, -2.167, 14.505], [-2.049, 4.278, 15.127], [-2.522, -0.287, 15.861], [-4.152, 2.464, 15.931], [-5.779, -0.216, 15.91], [-6.256, -2.952, 16.723], [-3.616, -2.038, 17.416], [-0.503, 5.185, 17.406], [-2.07, 2.484, 17.401], [-4.139, 0.659, 18.162], [-4.66, 3.375, 18.941], [-1.552, -0.244, 18.956], [-6.239, -1.139, 18.938], [-2.063, 4.281, 19.712], [-5.703, 1.563, 20.462], [-2.615, 1.55, 20.471], [-4.143, -1.123, 20.451], [-6.218, -2.942, 21.173]]}, "structure_relaxed_in_r2scan": {"lattice_angstrom": [[0.0, 7.223, 0.0], [-6.256, -3.612, 0.0], [2.131, 3.407, 38.335]], "species": ["Nb", "Nb", "Nb", "Pt", "Nb", "Nb", "Nb", "Pt", "Nb", "Nb", "Nb", "S", "S", "S", "Cd", "Cd", "S", "S", "S", "Cd", "Cd", "Cd", "S", "S", "S", "Cd", "Cd", "Cd", "S", "S", "S", "Cd", "Cd", "Cd", "S", "S", "S", "Cd", "Cd", "Cd", "S", "S", "S", "Cd", "Cd", "Cd", "S", "S", "S", "Cd", "Cd", "Cd", "S", "S", "S", "S", "Nb", "Nb", "Nb", "Nb", "Pt", "Nb", "Nb", "Nb", "Pt", "Nb", "Nb", "Nb", "Pt", "Nb", "Nb", "Nb", "Pt", "Nb", "Nb", "Nb", "Pt", "Nb", "Nb", "Nb", "Pt"], "cartesian_positions_angstrom": [[-2.618, -0.09, -16.352], [-5.797, -0.122, -16.358], [-4.223, 2.718, -16.308], [-0.085, 0.804, -15.487], [-3.678, -1.973, -14.844], [-0.669, 5.272, -14.821], [-2.152, 2.709, -14.745], [-4.154, 0.874, -14.354], [-6.157, -0.868, -13.273], [-1.834, -0.144, -13.191], [-4.951, 3.398, -13.139], [-3.803, -1.612, -12.388], [-0.409, 5.08, -12.328], [-0.307, 0.937, -11.655], [-2.393, 3.204, -11.492], [-4.198, 0.994, -11.271], [-2.104, 3.618, -8.98], [-4.21, 0.057, -8.934], [-6.258, 3.603, -8.789], [-2.081, 6.053, -8.095], [-0.039, 2.38, -8.079], [-4.188, 2.465, -8.016], [-6.256, -1.204, -5.5], [-2.085, 6.019, -5.5], [-4.17, 2.408, -5.5], [-4.17, 0.0, -4.666], [0.0, 0.0, -4.666], [-2.085, 3.612, -4.666], [-4.17, 0.0, -2.112], [0.0, 0.0, -2.112], [-2.085, 3.612, -2.112], [-6.256, -1.204, -1.277], [-2.085, 6.019, -1.277], [-4.17, 2.408, -1.277], [-6.256, -1.204, 1.277], [-2.085, 6.019, 1.277], [-4.17, 2.408, 1.277], [-4.17, 0.0, 2.112], [0.0, 0.0, 2.112], [-2.085, 3.612, 2.112], [-4.17, 0.0, 4.666], [0.0, 0.0, 4.666], [-2.085, 3.612, 4.666], [-6.256, -1.204, 5.5], [-2.085, 6.019, 5.5], [-4.17, 2.408, 5.5], [-4.227, 2.359, 8.04], [-2.017, -1.106, 8.06], [-0.004, 2.419, 8.085], [-2.118, 3.631, 8.66], [-4.143, -0.019, 8.904], [-6.197, 3.641, 9.076], [-3.29, 4.319, 10.872], [-4.479, -0.233, 11.549], [-0.262, 5.903, 11.804], [-1.628, 1.702, 11.799], [-5.516, -2.56, 11.936], [-2.528, -1.366, 12.772], [-0.364, 3.616, 12.828], [-3.392, 3.038, 12.954], [-4.14, 0.602, 13.996], [-6.278, 2.574, 14.365], [-1.379, 1.613, 14.382], [-4.703, -2.193, 14.486], [-2.045, 4.276, 15.195], [-2.507, -0.264, 15.916], [-4.16, 2.458, 15.954], [-5.777, -0.27, 15.978], [-6.23, -2.974, 16.756], [-3.623, -2.055, 17.449], [-0.496, 5.159, 17.436], [-2.073, 2.431, 17.476], [-4.145, 0.628, 18.207], [-4.662, 3.334, 18.955], [-1.566, -0.274, 18.983], [-6.234, -1.165, 18.982], [-2.049, 4.249, 19.756], [-5.723, 1.539, 20.509], [-2.609, 1.524, 20.499], [-4.166, -1.181, 20.516], [-6.234, -2.996, 21.197]]}}], "notes_on_the_results": {"notes": ["in cell 1 the two interfaces together are rich in the semiconductor's anions, as the search could choose among a face's endings and add atoms; a real contact with fewer to draw on could have another barrier", "at electron barriers under 0.18 eV the Fermi level is inside r²SCAN's own conduction band, whose electrons may hold the barrier up", "the search could add or remove atoms at the chemical potentials given, as if from a reservoir, and the interface energy includes what that gained; had the two crystals been their only source, with pure elements left over, the same cells would give 1.06 J/m², or less if those elements reacted in turn", "the calculated gap is 0.2 to 0.4 eV narrower than the measured one"]}, "run_times": ["structure search with the learned potential PET-MAD, 2 runs (81 to 142 atoms): 312 to 840 s each on 16 vCPUs (AMD EPYC, Intel Xeon).", "r²SCAN relaxation in our DFT code (81 atoms): 124 s on 16 vCPUs (AMD EPYC).", "r²SCAN single point in our DFT code (81 atoms): 309 s on 16 vCPUs (Intel Xeon)."]}